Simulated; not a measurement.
{"formula": "Ag2VO2(PO4)", "space_group": "C2/m", "property": "effective masses", "method": {"name": "r²SCAN without spin–orbit coupling or phonons, as the bare bands' conductivity masses, averaged over each edge's carriers at 300 K", "program": "The DFT code and BoltzTraP2 26.3.1"}, "notes": ["A carrier's mass is the harmonic mean over directions.", "The distance to the next band is the least at one k-point, among the states within 0.1 eV of the edge.", "Values are capped at 50 mₑ. A heavier mass is only rough, and the interpolation's noise can make it far too light.", "Coordinates of k are in the reciprocal axes of the conventional cell.", "The remaining notes are on the crystal's structure and ground state.", "r²SCAN puts Cu's and Ag's filled d levels too high, so such a compound's gap is typically 0.8 to 1.5 eV too narrow, and can close."], "caution": "Some of these results are doubtful; see the notes after them.", "structure": {"cell": {"a": 12.332, "b": 6.25, "c": 6.332, "beta": 90.44}, "sites": [["Ag", "8j", 0.1184, 0.2442, 0.1168], ["V", "4i", 0.3838, 0, 0.4111], ["P", "4i", 0.1523, 0, 0.6488], ["O", "4i", 0.0944, 0, 0.8613], ["O", "4i", 0.2768, 0, 0.678], ["O", "4i", 0.298, 0, 0.2151], ["O", "4i", 0.4934, 0, 0.7063], ["O", "8j", 0.1186, 0.1983, 0.5189]], "relaxed_in": "r²SCAN", "starting_structure": "a measured one from the Crystallography Open Database"}, "values": {"electron_mass_mₑ": 5.1, "electron_masses_by_direction_mₑ": {"along b": 1.9, "along a": 25, "along c": "over 50"}, "electron_density_of_states_mass_mₑ": 13, "effective_density_of_conduction_states_at_300_K_per_cm3": 1.1e+21, "conduction_bottom_at": "near k = (0.07, 0.45, −0.29)", "distance_to_the_next_conduction_band_eV": 0.07, "hole_mass_mₑ": 6.4, "hole_masses_by_direction_mₑ": {"at 13° from the normal to the bc plane": 4.9, "along b": 6.0, "at 13° from c": 10}, "hole_density_of_states_mass_mₑ": 6.2, "effective_density_of_valence_states_at_300_K_per_cm3": 3.9e+20, "valence_top_at": "zone-boundary point k = (1, 0, 0)", "distance_to_the_next_valence_band_eV": 0.09}, "ground_state": {"method": "r²SCAN", "program": "dft", "energy_above_hull_meV_per_atom": 0, "magnetic_order": "none"}, "notes_on_the_results": {"notes": ["Electrons, whose edge lies at a point near k = (0.07, 0.45, −0.29): 1.86 mₑ along b, 25.4 along a and 120 along c, with a harmonic mean of 5.14. Their density-of-states mass, with all bands and valleys, is 12.7 mₑ. At the edge's own wavevector, the next band lies 0.19 eV higher. Among the states within 0.1 eV of the edge, that vertical distance falls to about 0.07 eV."], "on_the_method": {"known_error": "We have no test on bands as narrow as its electrons' and holes', whose masses depend strongly on the functional, and whose real carriers often hop as small polarons."}}, "run_times": {"this_property": ["r²SCAN single point with band energies, 5 runs (20 atoms, 36 k-points): from 6 s (bands at 69 k-points) to 22 s (bands at 320 k-points) on 16 vCPUs (AMD EPYC), summing to 78 s.", "r²SCAN single point with band energies (20 atoms, 36 k-points, bands at 1 k-point): 13 s on 4 vCPUs (Intel Xeon).", "BoltzTraP2, band interpolation and Boltzmann transport (20 atoms, 9 bands, 481 irreducible k-points): 8 s on 4 vCPUs (AMD EPYC).", "Together these used 22 vCPU-minutes."]}}